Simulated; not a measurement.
{"formula": "Sr2PdH4", "space_group": "Pnma", "property": "dielectric response", "method": {"name": "r²SCAN perturbation theory, at 0 K", "program": "dft", "known_error": "In our tests against measurements, in r²SCAN, electronic permittivities over 5, in transition metals' compounds, were typically 16% too high (12 crystals), and static ones under 20 in those compounds were 13% off (10, mostly measured at room temperature)."}, "notes": ["The indices and the reflectance, at normal incidence, hold well below the gap and above the vibrations, and the polarisability is by Clausius and Mossotti's relation. A single permittivity is a mean over directions, and the single index and the reflectance follow from the mean electronic permittivity. The principal indices are listed lowest first, and the birefringence is their spread.", "Tensors have x along a and y in the plane of a and b, and a Born tensor is that of the atom at its site's listed position, with a row for each direction of the field. An element's sites are numbered in the structure's order.", "The listed frequencies are harmonic, at Γ and transverse, with each degenerate set given once. Stability away from Γ wasn't calculated.", "The remaining notes are on the crystal's structure and ground state.", "The gap in r²SCAN is typically 20 to 30% too narrow, by our tests."], "caution": "Some of these results are doubtful; see the notes after them.", "structure": {"cell": {"a": 7.614, "b": 5.49, "c": 9.693}, "sites": [["Sr", "4c", 0.0102, 0.25, 0.1689], ["Sr", "4c", 0.3502, 0.25, 0.9081], ["Pd", "4c", 0.2602, 0.25, 0.5835], ["H", "4c", 0.1766, 0.25, 0.4107], ["H", "4c", 0.4908, 0.25, 0.6013], ["H", "8d", 0.1751, 0.5162, 0.6571]], "relaxed_in": "r²SCAN", "starting_structure": "a calculated one from the Materials Project"}, "values": {"static_permittivity": 14.0, "electronic_permittivity": 5.87, "ionic_permittivity": 8.18, "refractive_index": 2.42, "principal_refractive_indices": [2.401, 2.408, 2.456], "birefringence": 0.055, "reflectance_below_the_gap": 0.173, "electronic_polarisability_Å3_per_formula_unit": 15.0, "static_permittivity_tensor": [[13.0, 0, 0], [0, 15.8, 0], [0, 0, 13.2]], "electronic_permittivity_tensor": [[5.8, 0, 0], [0, 6.03, 0], [0, 0, 5.77]], "born_charges_e": [{"site": "Sr1", "mean": 2.14, "tensor": [[2.06, 0, 0.09], [0, 2.22, 0], [0.03, 0, 2.12]]}, {"site": "Sr2", "mean": 2.14, "tensor": [[2.19, 0, -0.15], [0, 2.11, 0], [0.01, 0, 2.12]]}, {"site": "Pd", "mean": -1.43, "tensor": [[-1.36, 0, 0.21], [0, -1.41, 0], [0.16, 0, -1.52]]}, {"site": "H1", "mean": -0.74, "tensor": [[-0.66, 0, -0.14], [0, -0.64, 0], [-0.14, 0, -0.92]]}, {"site": "H2", "mean": -0.73, "tensor": [[-0.94, 0, 0.06], [0, -0.68, 0], [0, 0, -0.58]]}, {"site": "H3", "mean": -0.69, "tensor": [[-0.65, 0.07, 0.04], [0.14, -0.79, -0.15], [0.01, -0.11, -0.61]]}], "infrared_active_frequencies_cm-1": [59, 83, 103, 106, 106, 112, 113, 123, 130, 136, 143, 160, 365, 389, 418, 444, 469, 511, 538, 557, 557, 574, 604, 613, 1255, 1260, 1331, 1331, 1394, 1471, 1475], "permittivity_that_each_adds": [0.07, 0.07, 0.0, 2.22, 0.18, 0.38, 1.18, 0.02, 0.68, 0.15, 0.07, 0.0, 0.06, 0.41, 0.85, 0.63, 0.02, 0.49, 0.15, 0.25, 0.02, 0.02, 0.02, 0.0, 0.06, 0.03, 0.05, 0.01, 0.07, 0.0, 0.01], "other_optical_frequencies_cm-1": [66, 67, 81, 82, 88, 88, 89, 91, 97, 103, 105, 108, 109, 113, 119, 120, 120, 142, 142, 149, 156, 337, 354, 382, 389, 426, 428, 444, 461, 487, 496, 497, 539, 547, 552, 555, 558, 582, 587, 608, 608, 1247, 1263, 1305, 1309, 1392, 1398, 1398, 1473, 1483], "highest_polar_longitudinal_frequency_cm-1": 1479}, "ground_state": {"method": "r²SCAN", "program": "dft", "energy_above_hull_meV_per_atom": 0, "magnetic_order": "none"}, "notes_on_the_results": {"notes": ["The k-mesh may be coarse for the vibrations. It wasn't refined further, since a small error in their forces would change the static permittivity by under 4%.", "Of the 8.18 that the ions add to the mean permittivity, 2.22 comes from the vibration at 106 cm⁻¹ (kinetic energy 61% Pd and 38% Sr), 1.18 from that at 113 cm⁻¹ (57% Pd and 43% Sr) and 0.85 from that at 418 cm⁻¹ (98% H). The polar vibrations' mean frequency, weighted by what each adds and taken over inverse squares, is 140 cm⁻¹.", "The lowest optical vibration's kinetic energy is 59% Sr and 41% Pd, and the highest one's 100% H.", "The structure's symmetry forbids piezoelectricity."]}, "run_times": {"this_property": ["r²SCAN DFPT Γ-point phonons, permittivity and Born charges with their ground state (28 atoms, 54 k-points, further k-points of its own for the field's response): 51 s on 16 vCPUs (AMD EPYC)."]}}